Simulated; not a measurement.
{"formula": "PbSn2Se2S", "space_group": "Fmm2", "property": "spin–orbit splittings at the band edges", "method": {"name": "r²SCAN with spin–orbit coupling", "program": "dft", "known_error": "In our tests on 11 semiconductors with no atom heavier than tellurium, r²SCAN's split-off energies were typically 5% under the measured ones (in Carrier and Wei, arXiv:cond-mat/0403409), while its gaps are usually too narrow, and its spin splittings have had only one test against measurement (Sakano et al., arXiv:1205.3005)."}, "notes": ["The bands, and so the gap, were made self-consistent with spin–orbit coupling, with no atom moved.", "The remaining notes are on the crystal's structure and ground state.", "Without spin–orbit coupling, the gap in r²SCAN+rVV10 of a compound of Pb, Bi or Po can be far wider than the real one, as it is in PbTe and Bi₂Te₃.", "With spin–orbit coupling a gap in r²SCAN+rVV10 is usually too narrow, so it needn't be nearer the real one than the gap without."], "structure": {"cell": {"a": 5.97, "b": 17.906, "c": 5.991}, "sites": [["Pb", "4a", 0, 0, 0], ["Sn", "8c", 0, 0.1631, 0.495], ["Se", "8c", 0, 0.1694, 0.9715], ["S", "4a", 0, 0, 0.4864]], "relaxed_in": "r²SCAN+rVV10", "starting_structure": "a calculated one from the Alexandria database"}, "values": {"r²SCAN_gap_without_the_coupling_eV": 0.21, "r²SCAN_gap_with_the_coupling_eV": 0.0}, "ground_state": {"method": "r²SCAN+rVV10", "program": "dft", "energy_above_hull_meV_per_atom": 47, "magnetic_order": "none"}, "notes_on_the_results": {"notes": ["With the coupling any gap is under 0.05 eV in this functional, so there are no band edges to tell of."]}, "run_times": {"this_property": ["r²SCAN single point, 2 runs (6 atoms): 14 s (64 k-points) and 21 s (243 k-points) on 4 vCPUs (Intel Xeon).", "r²SCAN single point with band energies, 4 runs (6 atoms, 144 k-points): from 25 s (bands at 35 k-points) to 40 s (bands at 97 k-points) on 4 vCPUs (Intel Xeon), summing to 2.0 min.", "r²SCAN+SOC single point with band energies (6 atoms, 100 k-points, with a search for the band edges over many further k-points): 77 s on 16 vCPUs (Intel Xeon).", "Together these used 31 vCPU-minutes."]}}